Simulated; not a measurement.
{"title": "an adsorbed NbO taking Cl from the terrace, and leaving as NbOCl, on Nb(110) with 1 Cl on the cell's terrace", "sort": "a metal adatom's uptake of a ligand, and its desorption", "process": "chemical etching, by neutral molecules or atoms in a vacuum, with no ions, light or solvent", "equation": "*NbO + *Cl → NbOCl(g)", "notation": "A star marks an atom or group that is bound to the metal, and (g) one molecule in the gas. The adatom is written with every ligand that touches it, whether or not that also touches the terrace.", "surface": "Nb(110), with one Nb adatom as *NbO, and 1 further Cl on the terrace in each cell (0.8 per nm²). A learned potential relaxed 240 arrangements, and DFT 3 of the lowest that have just those ligands on the adatom, a further Cl near it and a whole terrace. The lowest that kept those ligands and the terrace in DFT began the search for paths. But the energies count from a form that r²SCAN+rVV10 puts about 0.05 eV lower. It came from a later check, which compared the minima that DFT had already met with any new ones that a learned potential proposed and DFT relaxed, with the further Cl at any distance. Another may be lower still.", "series": [{"series": "A metal's adatom takes a ligand from the terrace and desorbs (the element that it takes: Cl; the atoms of that element that it already has: 0; its other ligands, which are O atoms: 1; the atoms of that element on the cell's terrace: 1)", "what_changes": "the metal and its face", "here": "Nb on Nb(110)"}, {"series": "A metal's adatom takes a ligand from the terrace and desorbs (the metal and its face: Nb on Nb(110); the atoms of that element that it already has: 0; its other ligands, which are O atoms: 1; the atoms of that element on the cell's terrace: 1)", "what_changes": "the element that it takes", "here": "Cl"}, {"series": "A metal's adatom takes a ligand from the terrace and desorbs (the metal and its face: Nb on Nb(110); the element that it takes: Cl; its other ligands, which are O atoms: 1; the atoms of that element on the cell's terrace: 1)", "what_changes": "the atoms of that element that it already has", "here": 0}, {"series": "A metal's adatom takes a ligand from the terrace and desorbs (the metal and its face: Nb on Nb(110); the element that it takes: Cl; the atoms of that element that it already has: 0; the atoms of that element on the cell's terrace: 1)", "what_changes": "its other ligands, which are O atoms", "here": 1}, {"series": "A metal's adatom takes a ligand from the terrace and desorbs (the metal and its face: Nb on Nb(110); the element that it takes: Cl; the atoms of that element that it already has: 0; its other ligands, which are O atoms: 1)", "what_changes": "the atoms of that element on the cell's terrace", "here": 1}], "method": {"slab": "The slab was cut from the bulk crystal, with 4 atomic layers. The lowest 2 are held at the bulk's places. For this record DFT relaxed all but the 32 held atoms of the slab's 67 (Nb₆₅OCl), in a periodic cell of 11.41 by 11.41 Å at 109° (1.23 nm²) that is 22.5 Å high.", "dft": "Plane-wave PAW DFT, with a cutoff of 540 eV (around which the plane waves fade out), a 3×3 mesh of k-points centred on Γ, Gaussian smearing of 0.2 eV and a dipole correction. Each gas is one molecule in a box, at the same cutoff. Structures were converged on r²SCAN+rVV10's own forces, to 0.03 eV/Å unless a doubt says otherwise, by our optimiser, in which a learned potential only chooses the next point. Each energy is then a single point with a search for lower electronic states, magnetic ones included. The values in rev-vdW-DF2 and RPBE are such single points on r²SCAN+rVV10's structures, and not those methods' own minima or saddles. RPBE has no dispersion term, so can put a state that dispersion binds, as it does a large adsorbed molecule, far too high. The values on a finer k-mesh are single points on the same structures.", "search": "Paths were searched with the potential PET-MAD (PET-MAD-S 1.6, learned from r²SCAN without spin), with D3(BJ) added. From 2 choices of reacting atoms it relaxed 95 poses with the bonds half made, tried to climb from 2 of them to saddles, and drove the bonds from 10 other starts, and found 12 paths, repeats included. The choices were of these sorts: with Cl pulled along the terrace; with Cl pulled off the terrace. 3 of the lowest paths were then tried in DFT. Each saddle has a negative curvature in DFT, and was followed down on both sides. A lower path, or another reaction altogether, may exist. Beside those counts, a second search from 22 new starts, with another learned potential, offered DFT one further path. The path from those searches leaves out a move of over 1 Å on the terrace. So a learned potential tried 244 hops, turns and uptakes, in search of a whole route, with any minima that the terrace's symmetry or an exchange of like atoms relates taken as one. DFT sized 1 route, by a few steps of relaxation at new minima, and across the proposed modes of new saddles. The record gives the best that DFT then followed, with each saddle converged and followed down on both sides. Not every saddle's vibrations were calculated, and at those without, only a few directions were tested for a second negative curvature.", "zero_point_terms": "They are harmonic, from the vibrations of 7 atoms at and around the reacting bonds, with all the others held.", "warnings": "The optimiser's points go through the program's interface for dynamics, which can warn of a trajectory's energy whenever the search jumps to an unrelated structure. A real change of electronic state at a given structure shows against its single point, and is then listed as a doubt."}, "known_errors": ["This sort of step hasn't been checked against measurements. In a related check of 14 measured bonds of H, O, Cl and I atoms to metals, r²SCAN+rVV10 overbound by a mean 12% (28% in the four with a halogen), where RPBE erred by 5%.", "In 25 such steps whose site and path were searched again, from other seeds and harder, the barrier moved by a mean 0.09 eV (16%). It fell by 0.1 to 0.2 eV in four, and rose by 0.1 to 0.5 eV in six. ", "Energies are electronic ones, extrapolated to no smearing, with no zero-point, thermal or entropy terms and no spin–orbit coupling. They hold for this slab and coverage, and the slab's size wasn't varied for this case.", "The adatom stands for one that a step edge, an ion or earlier etching has supplied, and the cost of making it isn't included. Real metals often etch through a thicker reacted layer, or as dimers and trimers, which weren't calculated."], "doubts": ["The leaving molecule has an open shell, for which semilocal DFT without spin–orbit coupling is less sure. That bears only on the energies to the gas."], "reacting_bonds": {"mechanism_searched": "The adatom binds one more Cl, which may also stay bound to the terrace. The path ends at the adsorbed NbOCl, if that has a minimum, and the desorption is then given only as an energy.", "bonds_to_form": ["Nb65–Cl67"], "bonds_free_to_break_or_stay": ["Nb51–Cl67", "Nb55–Cl67", "Nb56–Cl67"]}, "outcome": "4 saddles were found on the path. The step's largest rise is from the surface before the step to the products apart. The barrier's saddle is that of the approach across the terrace, with the new bond's atoms still 5.1 Å apart. The new bond forms over another saddle than the barrier's, which r²SCAN+rVV10 puts at +0.33 eV from the surface before the step. At the path's end the new ligand is on 2 terrace atoms.", "values": [{"quantity": "barrier", "definition": "The energy of saddle 2 less that of the surface before the step. It's the path's largest rise from a minimum to a later saddle.", "eV": {"r²SCAN+rVV10": 0.43, "rev-vdW-DF2": 0.36, "RPBE": 0.29, "r²SCAN+rVV10 on a finer k-mesh": 0.43}, "agreement": "The slab's 2 methods with dispersion span 0.07 eV, or 16% of r²SCAN+rVV10's value.", "zero_point_term_to_add_eV": {"r²SCAN+rVV10": 0.0}}, {"quantity": "reverse barrier", "definition": "The energy of saddle 4 less that of the path's end. It's the largest such rise on the way back from the path's end, from a minimum that has the new bond, and before any clearly lower one that lacks it.", "eV": {"r²SCAN+rVV10": 0.24, "rev-vdW-DF2": 0.27, "RPBE": 0.26, "r²SCAN+rVV10 on a finer k-mesh": 0.24}, "agreement": "The slab's 2 methods with dispersion span 0.03 eV, or 13% of r²SCAN+rVV10's value."}, {"quantity": "largest rise", "definition": "Each method's own largest rise from one state to a later one, between the reactants and the products, among the states that it calculated. In r²SCAN+rVV10 it's from the surface before the step to the products apart.", "eV": {"r²SCAN+rVV10": 5.99, "rev-vdW-DF2": 5.65, "RPBE": 4.21, "r²SCAN+rVV10 on a finer k-mesh": 6.0}, "agreement": "The slab's 2 methods with dispersion span 0.34 eV, or 6% of r²SCAN+rVV10's value.", "zero_point_term_to_add_eV": {"r²SCAN+rVV10": -0.05}}, {"quantity": "reaction energy", "definition": "The energy of the products apart less that of the surface before the step. It's negative where the step releases energy. The surface after was relaxed from an earlier path's end, and may not be in its lowest form.", "eV": {"r²SCAN+rVV10": 5.99, "rev-vdW-DF2": 5.65, "RPBE": 4.2, "r²SCAN+rVV10 on a finer k-mesh": 6.0}, "agreement": "The slab's 2 methods with dispersion agree on the sign, and span 0.34 eV, or 6% of r²SCAN+rVV10's value. RPBE, without dispersion, has the same sign as r²SCAN+rVV10.", "zero_point_term_to_add_eV": {"r²SCAN+rVV10": -0.05}}, {"quantity": "reaction energy before anything leaves", "definition": "The energy of the path's end less that of the surface before the step. The path's end may not be the adsorbed product's lowest form.", "eV": {"r²SCAN+rVV10": 0.09, "rev-vdW-DF2": 0.0, "RPBE": -0.01, "r²SCAN+rVV10 on a finer k-mesh": 0.09}, "agreement": "The slab's 2 methods with dispersion span 0.09 eV.", "zero_point_term_to_add_eV": {"r²SCAN+rVV10": 0.0}}, {"quantity": "desorption energy of what leaves", "definition": "The energy of the products apart less that of the path's end. It includes the surface's relaxation afterwards, and no barrier to it was searched for. The path's end may not be the adsorbed product's lowest form.", "eV": {"r²SCAN+rVV10": 5.9, "rev-vdW-DF2": 5.64, "RPBE": 4.21, "r²SCAN+rVV10 on a finer k-mesh": 5.91}, "agreement": "The slab's 2 methods with dispersion agree on the sign, and span 0.26 eV, or 4% of r²SCAN+rVV10's value. RPBE, without dispersion, has the same sign as r²SCAN+rVV10.", "zero_point_term_to_add_eV": {"r²SCAN+rVV10": -0.05}}, {"quantity": "reaction energy to the lowest adsorbed product found", "definition": "The energy of the lowest adsorbed product found, less that of the surface before the step. It came from a later check, which compared the minima that DFT had already met with any new ones that a learned potential proposed and DFT relaxed. No path to it is given. In it the adatom is on 4 terrace atoms, and has O at 2.06 Å (on 3 terrace atoms) and Cl at 2.58 Å (on 3 terrace atoms).", "eV": {"r²SCAN+rVV10": -0.01, "rev-vdW-DF2": -0.05, "RPBE": 0.02, "r²SCAN+rVV10 on a finer k-mesh": -0.01}, "agreement": "The slab's 2 methods with dispersion agree on the sign, and span 0.04 eV."}, {"quantity": "desorption energy from the lowest adsorbed product found", "definition": "The energy of the products apart less that of this adsorbed product. No barrier to it was searched for.", "eV": {"r²SCAN+rVV10": 6.0, "rev-vdW-DF2": 5.7, "RPBE": 4.18, "r²SCAN+rVV10 on a finer k-mesh": 6.02}, "agreement": "The slab's 2 methods with dispersion agree on the sign, and span 0.30 eV, or 5% of r²SCAN+rVV10's value. RPBE, without dispersion, has the same sign as r²SCAN+rVV10."}], "rate_constants": {"about": "log₁₀ of rates in s⁻¹ over one saddle at one site, by harmonic transition-state theory. Each takes its method's energies, and r²SCAN+rVV10's quantum vibrations of the atoms that the zero-point terms cover, with those under 50 cm⁻¹ raised to that. The spread is that of the methods with dispersion. It isn't the whole error, since tunnelling, other paths, anharmonic motion and the other atoms' entropy are left out. None is given where a barrier is too low for the theory, or from a molecule that the method binds by under 3kT. They haven't been checked against measurements, and aren't rates of growth or etching.", "tables": [{"of": "From the surface before the step over saddle 2. The products lie above this saddle, so the whole step can be far slower.", "rates": [{"celsius": 25, "log10_per_second": {"r²SCAN+rVV10": 5.0, "rev-vdW-DF2": 6.2, "RPBE": 7.5}, "spread_in_decades": 1.2}, {"celsius": 250, "log10_per_second": {"r²SCAN+rVV10": 8.2, "rev-vdW-DF2": 8.8, "RPBE": 9.5}, "spread_in_decades": 0.6}, {"celsius": 600, "log10_per_second": {"r²SCAN+rVV10": 9.8, "rev-vdW-DF2": 10.2, "RPBE": 10.6}, "spread_in_decades": 0.4}]}]}, "states": {"about": "All of these are r²SCAN+rVV10's, unless a key names another method. An atom's number is its place in the cell, and a bonded neighbour is any atom within about 1.3 times the sum of the covalent radii, which at a saddle can be a mere contact. Energies count from the surface before the step, with any arriving gas far away. An imaginary wavenumber is from DFT's curvature along a direction that the optimiser's model gave, so its size is a lower limit. Atoms' moments are Hirshfeld's. Where a molecule has no bound empty level, its LUMO is a state of its box. A d band's centre is taken from 10 eV below the Fermi level to 5 eV above. The dipole is the whole cell's, and is positive where its positive end is on top.", "in_order": [{"state": "the surface before the step", "is": "a minimum", "energy_eV": 0.0, "lengths_Å": {"Nb65–Cl67": 4.67, "Nb51–Cl67": 2.84, "Nb55–Cl67": 5.17, "Nb56–Cl67": 4.44}, "bonded_neighbours_Å": {"Nb51": "10 Nb at 2.80 to 3.30, Cl67 2.84", "Nb55": "10 Nb at 2.73 to 3.32", "Nb56": "10 Nb at 2.77 to 3.33", "Nb65": "O66 2.01, Nb53 2.44, Nb49 2.62, Nb54 2.99, Nb52 3.42", "Cl67": "Nb63 2.53, Nb52 2.54, Nb51 2.84, Nb64 3.03"}, "bader_charges_e": {"Nb51": 0.05, "Nb55": -0.12, "Nb56": -0.12, "Nb65": 0.42, "Cl67": -0.74}, "work_function_eV": 4.09, "d_band_centres_from_the_fermi_level_eV": {"Nb51": 0.72, "Nb55": 0.73, "Nb56": 0.73, "Nb65": 0.42}, "dipole_e_Å": 0.43}, {"state": "the path's start", "is": "a minimum", "energy_eV": 0.0, "lengths_Å": {"Nb65–Cl67": 4.67, "Nb51–Cl67": 2.84, "Nb55–Cl67": 5.17, "Nb56–Cl67": 4.44}}, {"state": "saddle 1", "is": "a saddle", "energy_eV": 0.04, "lengths_Å": {"Nb65–Cl67": 5.19, "Nb51–Cl67": 2.8, "Nb55–Cl67": 5.12, "Nb56–Cl67": 4.44}, "angles_deg": {"Nb51–Cl67–Nb65": 101, "Nb55–Cl67–Nb65": 84, "Nb56–Cl67–Nb65": 54}, "imaginary_wavenumber_per_cm": 30, "bonded_neighbours_Å": {"Nb51": "Cl67 2.80, 10 Nb at 2.81 to 3.30", "Nb55": "10 Nb at 2.67 to 3.32", "Nb56": "10 Nb at 2.67 to 3.38", "Nb65": "O66 1.99, Nb53 2.43, Nb54 2.76, Nb49 2.85", "Cl67": "Nb52 2.53, Nb63 2.54, Nb51 2.80"}, "bader_charges_e": {"Nb51": 0.07, "Nb55": -0.13, "Nb56": -0.12, "Nb65": 0.42, "Cl67": -0.74}, "moments_muB": {"cell": 0.21, "Nb51": 0.0, "Nb55": 0.0, "Nb56": -0.01, "Nb65": 0.28, "Cl67": 0.0}, "work_function_eV": 4.08, "dipole_e_Å": 0.43}, {"state": "intermediate 1", "is": "a minimum", "energy_eV": 0.03, "lengths_Å": {"Nb65–Cl67": 5.52, "Nb51–Cl67": 2.78, "Nb55–Cl67": 5.09, "Nb56–Cl67": 4.43}, "other_bonds_since_the_reactants": "Nb58–Nb65 formed, and Nb52–Nb65 parted"}, {"state": "saddle 2", "is": "a saddle", "energy_eV": 0.43, "lengths_Å": {"Nb65–Cl67": 5.1, "Nb51–Cl67": 2.52, "Nb55–Cl67": 4.19, "Nb56–Cl67": 3.53}, "angles_deg": {"Nb51–Cl67–Nb65": 118, "Nb55–Cl67–Nb65": 99, "Nb56–Cl67–Nb65": 62}, "imaginary_wavenumber_per_cm": 85, "bonded_neighbours_Å": {"Nb51": "Cl67 2.52, 10 Nb at 2.79 to 3.32", "Nb55": "10 Nb at 2.60 to 3.31", "Nb56": "10 Nb at 2.60 to 3.45", "Nb65": "O66 2.00, Nb53 2.44, Nb54 2.61, Nb49 3.01, Nb58 3.48", "Cl67": "Nb52 2.51, Nb51 2.52"}, "bader_charges_e": {"Nb51": 0.18, "Nb55": -0.12, "Nb56": -0.07, "Nb65": 0.43, "Cl67": -0.71}, "work_function_eV": 4.15, "dipole_e_Å": 0.38, "other_bonds_since_the_reactants": "Nb58–Nb65 formed, and Nb52–Nb65, Nb63–Cl67 and Nb64–Cl67 parted"}, {"state": "intermediate 2", "is": "a minimum", "energy_eV": 0.05, "lengths_Å": {"Nb65–Cl67": 4.82, "Nb51–Cl67": 2.56, "Nb55–Cl67": 3.34, "Nb56–Cl67": 2.56}, "other_bonds_since_the_reactants": "Nb58–Nb65 formed, and Nb52–Nb65, Nb63–Cl67 and Nb64–Cl67 parted"}, {"state": "saddle 3", "is": "a saddle", "energy_eV": 0.08, "lengths_Å": {"Nb65–Cl67": 4.53, "Nb51–Cl67": 2.55, "Nb55–Cl67": 3.25, "Nb56–Cl67": 2.55}, "angles_deg": {"Nb51–Cl67–Nb65": 124, "Nb55–Cl67–Nb65": 124, "Nb56–Cl67–Nb65": 69}, "imaginary_wavenumber_per_cm": 34, "bonded_neighbours_Å": {"Nb51": "Cl67 2.55, 10 Nb at 2.77 to 3.43", "Nb55": "10 Nb at 2.75 to 3.33", "Nb56": "Cl67 2.55, 10 Nb at 2.75 to 3.43", "Nb65": "O66 1.99, Nb53 2.44, Nb49 2.79, Nb54 2.81", "Cl67": "Nb51 2.55, Nb56 2.55, Nb52 2.72"}, "bader_charges_e": {"Nb51": 0.1, "Nb55": -0.02, "Nb56": 0.11, "Nb65": 0.42, "Cl67": -0.74}, "moments_muB": {"cell": 0.34, "Nb51": 0.0, "Nb55": -0.01, "Nb56": -0.01, "Nb65": 0.44, "Cl67": 0.0}, "work_function_eV": 4.1, "dipole_e_Å": 0.42, "other_bonds_since_the_reactants": "Nb63–Cl67 and Nb64–Cl67 parted"}, {"state": "intermediate 3", "is": "a minimum", "energy_eV": 0.05, "lengths_Å": {"Nb65–Cl67": 4.75, "Nb51–Cl67": 2.53, "Nb55–Cl67": 2.74, "Nb56–Cl67": 2.55}, "bonded_neighbours_Å": {"Nb51": "Cl67 2.53, 10 Nb at 2.77 to 3.45", "Nb55": "Cl67 2.74, 10 Nb at 2.78 to 3.35", "Nb56": "Cl67 2.55, 10 Nb at 2.80 to 3.45", "Nb65": "O66 2.01, Nb53 2.46, Nb49 2.59, Nb54 3.02, Nb52 3.44", "Cl67": "Nb51 2.53, Nb56 2.55, Nb55 2.74"}, "bader_charges_e": {"Nb51": 0.1, "Nb55": 0.1, "Nb56": 0.12, "Nb65": 0.41, "Cl67": -0.74}, "work_function_eV": 4.12, "dipole_e_Å": 0.41, "other_bonds_since_the_reactants": "Nb52–Cl67, Nb63–Cl67 and Nb64–Cl67 parted"}, {"state": "saddle 4", "is": "a saddle", "energy_eV": 0.33, "lengths_Å": {"Nb65–Cl67": 3.17, "Nb51–Cl67": 3.11, "Nb55–Cl67": 4.0, "Nb56–Cl67": 2.57}, "angles_deg": {"Nb51–Cl67–Nb65": 129, "Nb55–Cl67–Nb65": 132, "Nb56–Cl67–Nb65": 87}, "imaginary_wavenumber_per_cm": 116, "bonded_neighbours_Å": {"Nb51": "10 Nb at 2.81 to 3.36", "Nb55": "10 Nb at 2.72 to 3.31", "Nb56": "Cl67 2.57, 10 Nb at 2.81 to 3.42", "Nb65": "O66 2.06, Nb53 2.46, Nb49 2.54, Nb54 3.14, Nb52 3.24", "Cl67": "Nb56 2.57, Nb52 2.58"}, "bader_charges_e": {"Nb51": -0.03, "Nb55": -0.08, "Nb56": 0.15, "Nb65": 0.54, "Cl67": -0.76}, "work_function_eV": 4.19, "dipole_e_Å": 0.35, "other_bonds_since_the_reactants": "Nb63–Cl67 and Nb64–Cl67 parted"}, {"state": "the path's end", "is": "a minimum", "energy_eV": 0.09, "lengths_Å": {"Nb65–Cl67": 2.53, "Nb51–Cl67": 3.89, "Nb55–Cl67": 4.57, "Nb56–Cl67": 2.76}, "bonded_neighbours_Å": {"Nb51": "10 Nb at 2.76 to 3.32", "Nb55": "10 Nb at 2.74 to 3.31", "Nb56": "Cl67 2.76, 10 Nb at 2.79 to 3.41", "Nb65": "O66 2.09, Nb53 2.46, Nb49 2.56, Nb54 3.13, Nb52 3.24, Cl67 2.53", "Cl67": "Nb65 2.53, Nb52 2.65, Nb56 2.76"}, "bader_charges_e": {"Nb51": -0.09, "Nb55": -0.1, "Nb56": 0.11, "Nb65": 0.68, "Cl67": -0.75}, "work_function_eV": 4.27, "dipole_e_Å": 0.3, "other_bonds_since_the_reactants": "Nb63–Cl67 and Nb64–Cl67 parted"}, {"state": "the surface after the step", "is": "a minimum", "bonded_neighbours_Å": {"Nb51": "10 Nb at 2.78 to 3.30", "Nb55": "10 Nb at 2.78 to 3.29", "Nb56": "10 Nb at 2.77 to 3.30"}, "bader_charges_e": {"Nb51": -0.11, "Nb55": -0.11, "Nb56": -0.11}, "work_function_eV": 4.67, "dipole_e_Å": 0.04}, {"state": "the leaving gas", "is": "a molecule of NbOCl", "lengths_Å": {"Nb65–Cl67": 2.31}, "bonded_neighbours_Å": {"Nb65": "O66 1.69, Cl67 2.31", "Cl67": "Nb65 2.31"}, "bader_charges_e": {"Nb65": 1.51, "Cl67": -0.63}, "moments_muB": {"molecule": 2.0, "Nb65": 2.0}, "homo_lumo_gap_eV": {"r²SCAN+rVV10": 1.45}}]}, "structures": {"about": "Positions in Å of the reacting groups and the atoms that hold them, with the vacuum along +z. The minima and saddles are r²SCAN+rVV10's. The slab is periodic in its plane, so two bonded atoms may be printed a cell apart.", "the path's start": "Nb49 3.77 5.37 12.90; Nb50 2.78 8.11 13.00; Nb51 5.66 0.03 12.97; Nb52 4.87 2.86 13.03; Nb53 6.79 5.38 12.81; Nb54 5.69 8.00 12.96; Nb55 8.51 0.00 12.88; Nb56 7.68 2.64 12.90; Nb58 8.56 8.05 12.98; Nb63 2.77 -0.05 12.96; Nb64 1.93 2.71 12.93; Nb65 5.49 5.69 14.85; O66 4.20 7.10 14.25; Cl67 3.88 1.31 14.78", "saddle 1": "Nb49 3.83 5.40 12.92; Nb50 2.81 8.12 13.00; Nb51 5.65 0.04 12.97; Nb52 4.85 2.82 13.03; Nb53 6.77 5.30 12.78; Nb54 5.72 8.04 12.91; Nb55 8.51 0.04 12.90; Nb56 7.71 2.59 12.91; Nb58 8.51 8.01 13.00; Nb63 2.76 -0.06 12.98; Nb64 1.92 2.72 12.91; Nb65 5.81 6.10 14.86; O66 4.21 7.12 14.25; Cl67 3.92 1.27 14.81", "saddle 2": "Nb49 3.83 5.44 12.98; Nb50 2.81 8.12 13.01; Nb51 5.65 -0.02 13.01; Nb52 4.72 2.79 13.07; Nb53 6.67 5.23 12.80; Nb54 5.72 8.08 12.89; Nb55 8.53 0.06 12.88; Nb56 7.76 2.54 12.95; Nb58 8.48 7.96 12.98; Nb63 2.78 0.02 12.93; Nb64 1.93 2.74 12.88; Nb65 6.01 6.38 14.84; O66 4.24 7.13 14.27; Cl67 5.19 1.35 15.07", "saddle 3": "Nb49 3.81 5.39 12.92; Nb50 2.78 8.10 12.98; Nb51 5.60 -0.02 12.97; Nb52 4.78 2.78 13.05; Nb53 6.76 5.31 12.77; Nb54 5.71 8.04 12.92; Nb55 8.55 0.02 12.91; Nb56 7.75 2.66 12.98; Nb58 8.52 8.00 12.98; Nb63 2.83 0.02 12.90; Nb64 1.95 2.72 12.89; Nb65 5.72 6.00 14.86; O66 4.20 7.13 14.24; Cl67 6.40 1.53 14.83", "saddle 4": "Nb49 3.74 5.39 12.86; Nb50 2.78 8.11 13.03; Nb51 5.66 0.03 12.99; Nb52 4.71 2.81 12.95; Nb53 6.78 5.41 12.74; Nb54 5.69 7.97 13.01; Nb55 8.58 -0.02 12.87; Nb56 7.72 2.68 13.02; Nb58 8.57 8.06 12.97; Nb63 2.81 0.04 12.92; Nb64 1.91 2.71 12.90; Nb65 5.40 5.39 14.78; O66 4.26 7.03 14.27; Cl67 6.15 2.32 15.03", "the path's end": "Nb49 3.76 5.38 12.87; Nb50 2.77 8.09 13.02; Nb51 5.66 0.01 12.90; Nb52 4.79 2.79 13.03; Nb53 6.80 5.46 12.71; Nb54 5.67 8.00 12.99; Nb55 8.53 0.00 12.89; Nb56 7.67 2.65 13.05; Nb58 8.55 8.08 12.98; Nb63 2.82 0.04 12.91; Nb64 1.97 2.69 12.90; Nb65 5.46 5.43 14.78; O66 4.25 7.05 14.25; Cl67 6.13 3.05 15.30"}, "run_times": ["search for an adatom's site with the learned potential PET-MAD and D3(BJ), 2 runs (67 atoms): 406 to 462 s each on 16 vCPUs (AMD EPYC).", "r²SCAN+rVV10 relaxation, with the learned potential PET-MAD choosing the steps, 8 runs (64 to 67 atoms): 206 to 332 s each on 16 vCPUs (AMD EPYC, AMD EPYC 9755, Intel Xeon 6975P-C).", "r²SCAN+rVV10 single point, with a search for lower electronic states, 8 runs (64 to 67 atoms): 819 to 1,885 s each on 16 vCPUs (AMD EPYC, AMD EPYC 9755).", "r²SCAN+rVV10 relaxations of a molecule in the DFT code, from several shapes and spins (3 atoms): 824 s on 8 vCPUs (AMD EPYC).", "search for the step's paths with the learned potential PET-MAD and D3(BJ) (67 atoms): 287 s on 16 vCPUs (AMD EPYC).", "starts for a second search with the learned potential PET-MAD and D3(BJ) (67 atoms): 205 s on 8 vCPUs (AMD EPYC).", "searches for saddles and their ends with a learned potential, and not DFT, 6 runs (67 atoms): 57 to 98 s each on one shared H100.", "single points on a second search's paths with the learned potential PET-MAD and D3(BJ) (67 atoms): 31 s on 4 vCPUs (AMD EPYC).", "r²SCAN+rVV10 relaxation, with the learned potential PET-MAD choosing the steps, 3 runs (67 atoms): 621 to 1,043 s each on 32 vCPUs (AMD EPYC, AMD EPYC 9755).", "r²SCAN+rVV10 single point, with a search for lower electronic states, 18 runs (67 atoms): 286 to 2,652 s each on 32 vCPUs (AMD EPYC, AMD EPYC 9755, Intel Xeon).", "r²SCAN+rVV10 search for saddles and their ends in the DFT code, with the learned potential PET-MAD choosing the steps, 2 runs (67 atoms): 7,556 to 13,242 s each on 32 vCPUs (AMD EPYC, AMD EPYC 9755).", "r²SCAN+rVV10 relaxation of a molecule in the DFT code, with the learned potential PET-MAD choosing the steps, 2 runs (3 atoms): 98 to 119 s each on 8 vCPUs (AMD EPYC, Intel Xeon).", "r²SCAN+rVV10 single point of a molecule in the DFT code, with a search for lower electronic states, 3 runs (3 atoms): 72 to 95 s each on 8 vCPUs (AMD EPYC).", "rev-vdW-DF2 single point of a molecule in the DFT code, with a search for lower electronic states (3 atoms): 47 s on 8 vCPUs (AMD EPYC).", "RPBE single point of a molecule in the DFT code, with a search for lower electronic states (3 atoms): 20 s on 8 vCPUs (AMD EPYC).", "rev-vdW-DF2 single point, with a search for lower electronic states, 3 runs (67 atoms): 654 to 730 s each on 16 vCPUs (AMD EPYC 9755).", "RPBE single point, with a search for lower electronic states, 3 runs (67 atoms): 613 to 738 s each on 16 vCPUs (AMD EPYC 9755).", "rev-vdW-DF2 single points on 4 structures in the DFT code, with a search for lower electronic states (67 atoms): 842 s on 32 vCPUs (AMD EPYC).", "RPBE single points on 4 structures in the DFT code, with a search for lower electronic states (67 atoms): 888 s on 32 vCPUs (AMD EPYC).", "r²SCAN+rVV10 single points on 4 structures in the DFT code, with a search for lower electronic states (67 atoms): 2,810 s on 60 vCPUs (AMD EPYC).", "r²SCAN+rVV10 force constants by finite differences in the DFT code, 7 runs (64 to 67 atoms): 897 to 3,044 s each on 16 vCPUs (AMD EPYC, AMD EPYC 9755, Intel Xeon 6975P-C).", "r²SCAN+rVV10 force constants by finite differences in the DFT code (3 atoms): 150 s on 8 vCPUs (AMD EPYC).", "r²SCAN+rVV10 force constants by finite differences in the DFT code, 2 runs (67 atoms): 1,638 to 2,195 s each on 32 vCPUs (AMD EPYC, Intel Xeon).", "rev-vdW-DF2 single point, with a search for lower electronic states (67 atoms): 131 s on 32 vCPUs (AMD EPYC).", "RPBE single point, with a search for lower electronic states (67 atoms): 146 s on 32 vCPUs (AMD EPYC).", "r²SCAN+rVV10 single point, with a search for lower electronic states (67 atoms): 758 s on 60 vCPUs (AMD EPYC).", "relaxations with a learned potential, and not DFT (67 atoms): 1 s on one shared H100.", "r²SCAN+rVV10 rough relaxation of a proposed saddle across its mode in the DFT code, with the learned potential PET-MAD choosing the steps, 4 runs (67 atoms): 731 to 1,546 s each on 32 vCPUs (AMD EPYC 9755).", "r²SCAN+rVV10 rough relaxation of a proposed minimum in the DFT code, with the learned potential PET-MAD choosing the steps, 3 runs (67 atoms): 795 to 937 s each on 32 vCPUs (AMD EPYC 9755).", "rev-vdW-DF2 single points on 5 structures in the DFT code, with a search for lower electronic states (67 atoms): 1,150 s on 32 vCPUs (Intel Xeon 6975P-C).", "RPBE single points on 5 structures in the DFT code, with a search for lower electronic states (67 atoms): 1,687 s on 32 vCPUs (AMD EPYC 9755).", "r²SCAN+rVV10 single points on 5 structures in the DFT code, with a search for lower electronic states (67 atoms): 3,182 s on 60 vCPUs (AMD EPYC)."]}